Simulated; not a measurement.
{"formula": "CsScSn2Cl8", "space_group": "P-3", "property": "Mössbauer parameters", "of": {"nucleus": "119Sn"}, "method": {"name": "r²SCAN+rVV10", "program": "dft", "known_error": "In our tests its isomer shifts missed 27 measured ones by 0.12 mm/s on average, and its splittings were typically a quarter off, and too large for tin(II)."}, "notes": ["The parameters are for atoms at rest. Velocities are for the γ ray of 23.87 keV. The splitting has the sign of eQVzz, for the excited level's tabulated quadrupole moment Q of −132 mb (Stone, IAEA, INDC(NDS)-0833, 2021).", "The isomer shift is against CaSnO₃ or SnO₂, from the density at the nucleus by a straight line that is fitted to the measured shifts of 27 sites. How well it ranks similar crystals hasn't been tested.", "Spin–orbit coupling is left out, which can move the gradients at and beside Sn. In our tests it moved some heavy elements' by next to nothing, and Bi's in Bi₂Se₃ by over half.", "The remaining notes are on the crystal's structure and ground state.", "The gap of a halide in r²SCAN+rVV10 is typically 25 to 35% too narrow, by our tests."], "structure": {"cell": {"a": 6.796, "c": 8.781}, "sites": [["Cs", "1a", 0, 0, 0], ["Sc", "1b", 0, 0, 0.5], ["Sn", "2d", "1/3", "2/3", 0.3445], ["Cl", "2d", "1/3", "2/3", 0.0655], ["Cl", "6g", 0.0842, 0.3292, 0.6655]], "relaxed_in": "r²SCAN+rVV10", "starting_structure": "a calculated one from the Alexandria database"}, "values": {"sites": {"Sn": {"isomer_shift_mm_per_s": 4.0, "quadrupole_splitting_mm_per_s": 2.01, "Vzz_1e21_V_per_m2": -24.2, "asymmetry": 0.0, "Vzz_axis": "along c (towards a neighbouring Cl)"}}}, "ground_state": {"method": "r²SCAN+rVV10", "program": "dft", "energy_above_hull_meV_per_atom": 41, "magnetic_order": "none"}, "notes_on_the_results": {"notes": ["By Löwdin's projections, Sn's valence shell holds 1.92 s and 1.34 p electrons, of which the p orbital along the axis of Vzz holds 0.54 electrons, and the two across it 0.40 each on average. These counts move charge from anions to cations, so they compare only between sites with like neighbours, and to about 0.03 electron. In our tests an imbalance of under 0.2 electron followed the gradient poorly. In a few test crystals an s electron was worth about +3.6 mm/s of shift, and a p electron −0.4.", "The remaining notes are on the crystal's structure and ground state.", "The crystal's relaxation began in space group P-1 with 12 atoms in the primitive cell, and ended within 0.03 Å of the higher symmetry of space group P-3."]}, "run_times": {"this_property": ["r²SCAN+rVV10 single point with electric field gradients (12 atoms, 144 k-points): 15 s on 16 vCPUs (Intel Xeon).", "r²SCAN+rVV10 single point (12 atoms, 144 k-points): 26 s on 16 vCPUs (Intel Xeon).", "Together these used 11 vCPU-minutes."]}}